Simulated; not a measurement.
{"film": "amorphous In–Ga–Zn oxide (In:Ga:Zn = 10:1:1)", "defect": "two H in an oxygen vacancy", "method": "Plane-wave PAW DFT in VASP 6.6.1, with the potentials In_d, Ga_d_GW, Zn, O and H, at 450 eV, in a periodic amorphous cell of about 72 metal atoms, made self-consistent at the one k-point (¼, ¼, ¼). Each run begins with a rough one in PBEsol, which in a charged cell gives a BRMIX warning, as it starts from neutral atoms. Every run is a single point at a structure that r²SCAN relaxed in our DFT code, in a cell that a learned potential had quenched. A defect's structure is a minimum from a search about one site. It needn't be the lowest there, nor its charge the stable one. The cell has one defect for about 100 O, and a uniform background cancels any charge. Its O are matched to the perfect film's by the least movement, which also names any vacant site, and a distance from the defect is from the nearest of that site and its H. r²SCAN and LAK are meta-GGAs, and HSE06 is a screened hybrid. A quadrupole coupling, as NMR sees it, is C_Q = eQV_zz/h, where V_zz is the largest principal value in size of the electric field gradient at the nucleus, with the atoms at rest and no spin. η is that tensor's asymmetry, from 0 to 1, and near 1 the sign of C_Q means little. Q is 2.85783 for ²H, −25.58 for ¹⁷O, 772 for ¹¹⁵In, 107 for ⁷¹Ga and 122 for ⁶⁷Zn, in mb (Pyykkö, Mol. Phys. 116, 1328, 2018), the last good to 8%. The cores are frozen, so their polarisation is left out. The atoms described are any H, any hydroxyl's O, the nearest metal to any H on metal and, where electrons are trapped, the nearby metal or pair of metals whose spheres gain most s electrons in r²SCAN. Beside an H, those must also match the metals that hold the electrons in our DFT code. If that leaves no O or no metal, the most changed one is added, which is that within 4 Å whose 1s level the defect moves most, up or down. In, Ga and Zn count as bonded to O within 2.65, 2.35 and 2.5 Å, and to H within 2.45, 2.2 and 2.25, and H to O within 1.3.", "film's_making": "The film is modelled by 7 cubic, periodic and stoichiometric cells of 177 atoms, with no surface and no hydrogen of their own. A learned potential cooled each from a melt, at 30 K/ps from 1,900 to 700 K, at no pressure. Most compositions were cooled more slowly, but those like this one then tend to crystallise. 1 more of this film's cells was dropped for beginning to crystallise. r²SCAN relaxed the cells to zero pressure, though a cube keeps a shear stress of about 1 GPa, and aged them: it put a vacancy (neutral, and +2) or a proton at each O, or a hydride beside each metal atom, relaxed, undid that and relaxed again, and kept any form that was over 0.04 eV lower with no O–O or metal–metal bond. A wider search can still find lower ones. A sputtered or ALD film isn't made so, and its structure may differ.", "known_errors": "Against PySCF's r²SCAN with all electrons in 11 small molecules, the gradients at In, Ga and Zn were on average 10 to 12% too small with the usual potentials, and 2 to 4% with semicore ones, which free the next s and p shells. With either they were about 4% too small at O, and 3% too large at H. In four cells of amorphous InGaZnO₄, semicore potentials raised In's by 10%, Ga's by 9% and Zn's by 4%. No value here is corrected for that. In five defects' cells with the usual potentials, a cutoff of 600 eV or four k-points moved an element's in r²SCAN by under 1% on average. No larger cell was tried, and no second code has repeated a film.", "lab_check": "Against seven measured couplings of Zn, Ga and O in crystalline oxides and hydroxides, r²SCAN's median miss was 20%, which misses our bar of 15%, LAK's 20% and HSE06's 18%. r²SCAN's were 20 to 26% too small at three Ga, 43% at the one Zn, and up to 17% too large at three O. With semicore potentials, which we tried afterwards, its median miss was 18%. We found none at In or H, or in a film.", "series": "Quadrupole couplings: pairs of H in oxygen vacancies in amorphous In–Ga–Zn oxide (In:Ga:Zn = 10:1:1)", "cell": {"name": "cell 6, site 122", "atoms_with_no_defect": "In60 Ga6 Zn6 O105", "side_Å": 13.31, "film's_density_g/cm³": 6.57}, "charge": "+2", "hydrogen_is": "one H on metal and a hydroxyl", "metals_about_the_vacant_site_in_the_perfect_film": "Ga2Zn", "atoms_within_4_Å_of_the_defect_or_described_below,_by_their_numbers_in_this_cell,_xyz_in_Å": "the vacant site: 0.26 0.07 0.34; H 176: 0.00 0.00 0.00; H 177: -1.63 1.96 1.03; O 106: -2.24 1.22 0.93; Ga 62: 0.97 -0.93 -0.94; Zn 69: -1.29 -0.53 1.26; O 78: 0.39 -1.12 2.42; O 81: -0.91 4.43 0.98; In 15: -3.54 1.45 2.85; O 128: 0.71 -2.63 -0.25; O 137: 0.33 -0.74 -2.64; O 170: -2.04 2.61 3.68; Ga 61: 1.62 0.29 2.75; O 92: 0.65 1.81 2.67; In 5: -3.42 1.30 -1.05; In 3: -0.53 3.54 -1.04; O 147: 2.71 -0.25 -1.09; Ga 65: -0.77 0.80 -2.62; O 122: -1.86 2.33 -1.96; O 156: -2.27 -0.29 -1.97; O 83: 0.71 1.93 -2.36; O 102: -4.45 2.78 -0.08; O 151: 3.12 0.35 1.78; O 73: -2.53 -1.98 0.63; O 100: -2.49 -0.59 2.98; In 36: -1.76 4.66 3.00; O 121: 1.35 3.21 -0.11; In 31: 2.64 1.96 -1.36; In 30: 1.27 3.71 1.92; In 57: 1.26 -3.20 1.80; In 48: -0.06 2.34 4.56; O 89: -5.00 0.29 2.06", "nuclei": [{"nucleus": "²H of atom 176", "is": "an H on metal", "neighbours_(and_how_many_O_each_metal_has)": "Ga at 1.64 Å (3 O), Zn at 1.87 Å (4 O); nearest O at 2.70 and 2.71 Å", "C_Q_MHz": {"r²SCAN": 0.064, "LAK": 0.067, "HSE06": 0.066}, "η": {"r²SCAN": 0.22, "LAK": 0.22, "HSE06": 0.23}}, {"nucleus": "²H of atom 177", "is": "a hydroxyl's H", "neighbours_(and_how_many_O_each_metal_has)": "nearest O at 0.968 and 2.57 Å; its O has Zn at 2.02 Å (4 O), In at 2.31 Å (6 O), In at 2.33 Å (6 O)", "C_Q_MHz": {"r²SCAN": 0.297, "LAK": 0.298, "HSE06": 0.298}, "η": {"r²SCAN": 0.02, "LAK": 0.02, "HSE06": 0.02}}, {"nucleus": "¹⁷O of atom 106", "is": "a hydroxyl's O", "neighbours_(and_how_many_O_each_metal_has)": "Zn at 2.02 Å (4 O), In at 2.31 Å (6 O), In at 2.33 Å (6 O); H at 0.968 Å", "from_the_defect_Å": 0.97, "in_the_perfect_film": "Zn at 1.91 Å (4 O), In at 2.11 Å (6 O), In at 2.14 Å (6 O)", "moved_from_there_Å": 0.25, "in_the_perfect_film_in_r²SCAN": {"C_Q_MHz": -2.86, "η": 0.63}, "C_Q_MHz": {"r²SCAN": -6.65, "LAK": -6.96, "HSE06": -6.62}, "η": {"r²SCAN": 0.13, "LAK": 0.12, "HSE06": 0.11}}, {"nucleus": "⁷¹Ga of atom 62", "is": "the nearest metal to an H on metal", "neighbours": "O at 1.83, 1.85 and 1.87 Å; H at 1.64 Å; nearest metal Ga at 2.98 Å", "from_the_defect_Å": 1.64, "in_the_perfect_film": "O at 1.82, 1.85, 1.86 and 1.88 Å; nearest metal Ga at 3.06 Å", "moved_from_there_Å": 0.12, "in_the_perfect_film_in_r²SCAN": {"C_Q_MHz": 12.2, "η": 0.68}, "C_Q_MHz": {"r²SCAN": -8.0, "LAK": -8.0, "HSE06": -8.4}, "η": {"r²SCAN": 0.54, "LAK": 0.53, "HSE06": 0.56}}], "other_atoms_within_4_Å": {"columns": "the atom (and its neighbours), its distance from the defect in Å, C_Q in MHz in the perfect film in r²SCAN, the same here in r²SCAN, LAK and HSE06, and η here in r²SCAN", "rows": ["Zn 69 (4 O and 1 H, was 4 O) 1.87 25.0 5.7 5.8 5.8 0.05", "O 78 (In2GaZn, was In3Ga) 2.40 3.38 -1.83 -1.78 1.92 0.97", "O 81 (In4) 2.57 3.38 3.07 2.78 3.31 0.47", "In 15 (6 O) 2.70 322 -376 -376 -397 0.68", "O 128 (In3Ga) 2.74 -2.76 -2.69 -2.54 -2.80 0.44", "O 137 (InGa2) 2.76 6.52 6.42 6.03 6.66 0.07", "O 170 (In4) 2.76 2.91 3.26 3.07 3.38 0.30", "Ga 61 (4 O) 2.77 15.4 -17.7 -17.8 -18.4 0.98", "O 92 (In2Ga) 2.81 5.26 3.79 3.47 4.01 0.71", "In 5 (6 O) 2.83 -90 270 270 283 0.40", "In 3 (6 O, was 5 O) 2.83 -330 -330 -327 -347 0.48", "O 147 (In2Ga) 2.84 4.54 4.89 4.59 5.12 0.31", "Ga 65 (5 O) 2.85 23.5 23.6 23.8 24.3 0.16", "O 122 (In3Ga) 3.02 -2.71 -2.34 -2.14 -2.51 0.58", "O 156 (In3Ga) 3.03 3.47 3.32 3.16 3.43 0.38", "O 83 (In2GaZn) 3.13 4.05 3.64 3.42 3.76 0.83", "O 102 (In3) 3.14 -4.93 4.36 4.00 4.62 0.90", "O 151 (In2Ga, was In3Ga) 3.21 -2.87 4.49 4.18 4.72 0.43", "O 73 (In3Zn) 3.27 -1.19 1.72 1.65 1.76 0.69", "O 100 (In3Zn) 3.32 -2.57 2.59 2.47 2.72 0.75", "In 36 (5 O) 3.35 264 257 252 273 0.55", "O 121 (In4) 3.36 1.90 1.66 1.48 1.79 0.92", "In 31 (6 O) 3.49 -269 -256 -255 -270 0.68", "In 30 (6 O) 3.50 286 259 257 271 0.49", "In 57 (6 O) 3.72 167 182 179 193 0.45", "In 48 (6 O) 3.88 -159 -156 -154 -164 0.75", "O 89 (In3Zn) 3.90 4.24 3.93 3.59 4.19 0.56"]}, "run_times": ["r²SCAN ground state, with core levels and field gradients, in VASP, 2 runs (177 to 178 atoms): 588 to 793 s each on 16 vCPUs (AMD EPYC).", "LAK ground state, with core levels and field gradients, in VASP (178 atoms): 773 s on 16 vCPUs (AMD EPYC).", "HSE06 ground state, with core levels and field gradients, in VASP (178 atoms): 3,217 s on 16 vCPUs (AMD EPYC)."]}